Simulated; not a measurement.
{"formula": "Zr3Ru4P4", "space_group": "Immm", "property": "orbital make-up of the electronic states", "method": {"name": "r²SCAN, with Löwdin's projections of the states", "program": "our DFT code", "known_error": "In our tests on 61 crystals, our DFT code and VASP agreed within 0.05 eV on a centre and 1 point on a share nine times in ten, but another choice of orbitals often changes a share by 10 to 60% of itself, and typically moves a centre by 0.1 eV, or by 0.3 for an early metal's d and 0.7 for a metal's p."}, "notes": ["Our DFT code projects the states on free atoms' orbitals, made orthogonal by Löwdin's method, and our own script averages over energy, so counts and shares are approximate.", "A shell's centre is the mean energy of the middle 80% of its filled states, over all its element's atoms, and its marks are the means around their 10% and 90% points. Its count includes its share of the bonds, so a formally empty shell has one too.", "Energies are from the Fermi level, and states are counted down to −12 eV, or −17 for Zr 4d and P 3p. A shell may have gaps between its marks, so its centre is a mean and needn't be a level. Weight in a distant band can pull a mark far out, and the centre too.", "Densities of states are of both spins, and are converged to about 5%, except beside narrow peaks and in dips. Those at the Fermi level are averaged over about 0.1 eV, so beside a steep edge they take in its tail.", "The rest of the states lies in shells that aren't named, such as most elements' outer s, or in no orbital, as between the atoms. Most metals' empty p shells aren't projected on, so their neighbours' counts and shares take in part of that weight."], "structure": {"cell": {"a": 3.811, "b": 6.865, "c": 12.64}, "sites": [["Zr", "2a", 0, 0, 0], ["Zr", "4j", 0.5, 0, 0.3821], ["Ru", "8l", 0, 0.299, 0.3258], ["P", "4h", 0, 0.2083, 0.5], ["P", "4i", 0, 0, 0.2205]], "relaxed_in": "r²SCAN", "starting_structure": "a calculated one from the Alexandria database"}, "values": {"filled_shells": {"Zr 4d": {"electrons_per_atom": 3.1, "centre_eV": -3.0, "lower_mark_eV": -7.9, "upper_mark_eV": -0.6}, "Ru 4d": {"electrons_per_atom": 7.3, "centre_eV": -2.99, "lower_mark_eV": -5.9, "upper_mark_eV": -0.8}, "P 3p": {"electrons_per_atom": 3.5, "centre_eV": -5.12, "lower_mark_eV": -6.8, "upper_mark_eV": -2.1}}, "states_at_the_fermi_level_per_eV_per_atom": 0.42, "mean_states_per_eV_per_atom_in_ranges_from_the_fermi_level": {"−1.5 to 0 eV": 0.69, "−0.3 to 0 eV": 0.49, "0 to 0.3 eV": 0.44, "0 to 1.5 eV": 0.49}, "shares_at_the_fermi_level_percent": {"Ru 4d": 51, "Zr 4d": 31, "P 3p": 11, "the rest": 7}, "states_at_the_fermi_level_per_eV_per_atom_of_its_element": {"Zr 4d": 0.47, "Ru 4d": 0.58, "P 3p": 0.13}}, "ground_state": {"method": "r²SCAN", "program": "our DFT code", "energy_above_hull_meV_per_atom": 42, "magnetic_order": "none"}, "notes_on_the_results": {"notes": ["Within 1.5 eV of the Fermi level the density of states, per eV and atom and averaged over about 0.1 eV, is highest (0.91) at −1.10 eV. Within 1.5 eV of the Fermi level it is lowest (0.35) at +0.50 eV."]}, "run_times": {"this_property": ["Our DFT code, r²SCAN single point with density of states (11 atoms, 10×10×10 k-mesh, 18×18×18 k-mesh for the density of states): 54 s on 16 vCPUs (AMD EPYC)."]}}